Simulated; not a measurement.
{"material": "monolayer arsenene on CoSi₂(110)", "family": "contacts to monolayer semiconductors", "design": {"channel": "arsenene", "contact": "CoSi2", "face": "(110)"}, "system": "monolayer arsenene on CoSi₂(110)", "channel": "arsenene", "contact": "CoSi₂", "contact_structure": "fluorite", "contact_face": "(110)", "method": "One unstrained sheet on a slab of the contact, relaxed in r²SCAN+rVV10 by our DFT code, with 0.1 eV of Gaussian smearing, from a structure that the learned potential PET-MAD had chosen and relaxed. The free sheet's HSE06 band edges, with spin–orbit shifts from r²SCAN in VASP, are placed by the electrostatic potential at the sheet's innermost atoms. The values are the cells' weighted mean.", "check_against_measurements": {"summary": "Against published spectra of 18 monolayers on clean conductors (such as those of Bruix et al.), hole barriers were 0.20 eV off (root mean square, and 0.64 at worst), and the change from one channel to another 0.13 eV off, while three monolayer transistors' electron barriers (Xing et al. and Liu et al.) were 0.16 to 0.63 eV under the calculated ones. The change from one contact to another is much less sure: in those spectra it was 0.23 eV off, no better than predicting no change (0.20), and in devices, mostly of thicker flakes that were calculated as one sheet, it was 0.34 eV off against 0.42, a gain that rests on one laboratory's series, with only 5 of 14 large calculated changes measured at half their size or more. One more measured contact gave no result, as its relaxation didn't settle. A later comparison, with one spectrum each of MoSSe, WSSe, PtTe₂, phosphorene, arsenene and PbI₂ (such as that of Sakano et al.), was worse: their hole barriers were 0.38 eV off (0.73 for phosphorene), and a change of channel 0.41 eV, against 0.73 for predicting none. Beyond those, only the dichalcogenides of Mo and W, PtSe₂, InSe and GaSe were compared. The other properties, the metallic compounds and most of the other contacts weren't.", "properties": {"electron barrier": {"bar": "missed, with an error of 0.23 eV in a change of contact in spectra, against 0.20 for predicting no change, though it met the bar in devices and, over all the spectra, for a change of channel", "least_change_taken_as_resolved": "0.45 eV"}, "hole barrier": {"bar": "missed, with an error of 0.23 eV in a change of contact in spectra, against 0.20 for predicting no change, though it met the bar in devices and, over all the spectra, for a change of channel", "least_change_taken_as_resolved": "0.45 eV"}}, "failed": {"a barrier's change between two contacts, against spectra": "an error in a change of 0.23 eV, against a bar of 0.40 and 0.20 for predicting no change, though it beat that against devices"}}, "limits": "This is an ideal, clean and static contact to an undoped sheet, unlike a metal that is evaporated straight onto one. The free sheet's edges are moved rigidly, which leaves out the contact's screening of the gap and the mixing of their states. Barriers read from transistors can be far lower. Only pure Fe, Co and Ni have spin, and no charge density wave is looked for, though a contact's free top layer can relax into one. The sheet can shift one thin slab's work function by up to about 0.3 eV.", "caution": "Some of these results are doubtful; see the notes after them.", "definitions": "The electron barrier is the sheet's conduction edge less the Fermi level, and the hole barrier the Fermi level less its valence edge. The spacing is between the two facing planes of atoms. The work of separation parts the two without letting either relax.", "free_sheet": {"structure": "buckled honeycomb", "lattice_A": [3.559, 3.559], "ionisation_energy_eV": 5.683, "electron_affinity_eV": 3.578}, "values": {"electron_barrier_eV": 0.737, "hole_barrier_eV": 1.368, "work_function_of_slab_underside_eV": 5.074, "vacuum_level_change_on_adding_sheet_eV": -0.77, "rigid_work_of_separation_J_per_m2": 1.584, "spacing_between_outer_planes_A": 2.309}, "cells": [{"contact_thickness": "5 planes", "contact_strains": [0.0378, -0.0267], "area_A2": 120.69, "weight": 0.5, "values": {"electron_barrier_eV": 0.738, "hole_barrier_eV": 1.367, "work_function_of_slab_underside_eV": 5.089, "vacuum_level_change_on_adding_sheet_eV": -0.785, "rigid_work_of_separation_J_per_m2": 1.582, "spacing_between_outer_planes_A": 2.307}, "largest_force_eV_per_A": 0.023, "structure_from_learned_potential": {"cell_A": [[-1.78, 9.248, 0.0], [-12.458, -3.083, 0.0], [0.0, 0.0, 25.664]], "symbols": ["As", "As", "As", "As", "As", "As", "As", "As", "As", "As", "As", "As", "As", "As", "As", "As", "As", "As", "As", "As", "As", "As", "Si", "Si", "Si", "Si", "Si", "Si", "Co", "Co", "Co", "Co", "Co", "Co", "Si", "Si", "Si", "Si", "Si", "Si", "Si", "Si", "Si", "Si", "Si", "Si", "Co", "Co", "Co", "Co", "Co", "Co", "Si", "Si", "Si", "Si", "Si", "Si", "Si", "Si", "Si", "Si", "Si", "Si", "Co", "Co", "Co", "Co", "Co", "Co", "Si", "Si", "Si", "Si", "Si", "Si", "Si", "Si", "Si", "Si", "Si", "Si", "Co", "Co", "Co", "Co", "Co", "Co", "Si", "Si", "Si", "Si", "Si", "Si", "Si", "Si", "Si", "Si", "Si", "Si", "Co", "Co", "Co", "Co", "Co", "Co", "Si", "Si", "Si", "Si", "Si", "Si"], "positions_A": [[-15.277, 5.604, 16.602], [-13.454, 6.368, 18.079], [-16.941, 9.077, 16.854], [-15.335, 10.227, 18.265], [-11.458, 5.546, 16.867], [-9.639, 6.584, 18.147], [-13.307, 8.399, 16.61], [-11.65, 9.444, 18.135], [-15.04, 12.133, 16.756], [-13.092, 12.677, 18.109], [-7.796, 5.578, 16.873], [-6.135, 6.868, 18.293], [-9.732, 8.636, 16.856], [-7.988, 9.805, 18.148], [-11.379, 11.507, 16.79], [-9.764, 12.754, 18.236], [-4.271, 5.814, 17.088], [-2.394, 6.225, 18.664], [-6.115, 8.899, 16.874], [-4.315, 10.085, 18.126], [-7.982, 11.857, 16.814], [-6.336, 12.927, 18.258], [-3.234, 5.562, 14.485], [-9.438, 4.136, 14.425], [-4.699, 1.984, 14.441], [0.036, -0.003, 14.48], [-10.947, 0.562, 14.458], [-7.956, 7.679, 14.418], [-9.085, 1.882, 14.609], [-2.799, 3.257, 14.625], [-10.565, -1.717, 14.566], [-7.565, 5.421, 14.646], [-4.296, -0.298, 14.63], [-1.305, 6.852, 14.639], [-11.916, 5.192, 14.475], [-5.676, 6.696, 14.416], [-0.933, 4.559, 14.428], [-8.654, -0.44, 14.468], [-7.153, 3.132, 14.46], [-2.412, 0.992, 14.418], [-3.114, -0.771, 12.666], [-9.344, -2.312, 12.666], [-6.377, 4.881, 12.666], [-1.631, 2.826, 12.666], [-12.606, 3.339, 12.666], [-7.86, 1.284, 12.666], [-10.678, 4.624, 12.671], [-4.449, 6.165, 12.671], [-12.161, 1.028, 12.671], [-7.416, -1.028, 12.671], [-5.932, 2.569, 12.671], [-1.186, 0.514, 12.671], [-11.716, -1.284, 12.666], [-5.487, 0.257, 12.666], [-2.521, 7.45, 12.666], [-10.233, 2.312, 12.666], [-8.75, 5.908, 12.666], [-4.004, 3.853, 12.666], [-4.746, 2.055, 10.775], [-10.975, 0.514, 10.775], [-8.009, 7.706, 10.775], [-3.263, 5.651, 10.775], [-14.238, 6.165, 10.775], [-9.492, 4.11, 10.775], [-10.53, -1.798, 10.758], [-4.301, -0.257, 10.758], [-1.335, 6.936, 10.758], [-9.047, 1.798, 10.758], [-7.564, 5.394, 10.758], [-2.818, 3.339, 10.758], [-0.89, 4.624, 10.775], [-7.119, 3.082, 10.775], [-2.373, 1.028, 10.775], [-11.865, 5.138, 10.775], [-8.602, -0.514, 10.775], [-5.636, 6.679, 10.775], [-6.377, 4.881, 8.844], [-12.606, 3.339, 8.844], [-7.86, 1.284, 8.844], [-3.114, -0.771, 8.844], [-1.631, 2.826, 8.844], [-9.344, -2.312, 8.844], [-12.161, 1.028, 8.914], [-5.932, 2.569, 8.914], [-1.186, 0.514, 8.914], [-10.678, 4.624, 8.914], [-7.416, -1.028, 8.914], [-4.449, 6.165, 8.914], [-2.521, 7.45, 8.844], [-8.75, 5.908, 8.844], [-4.004, 3.853, 8.844], [-11.716, -1.284, 8.844], [-10.233, 2.312, 8.844], [-5.487, 0.257, 8.844], [-6.229, -1.541, 7.039], [0.0, 0.0, 7.039], [-9.492, 4.11, 7.039], [-4.746, 2.055, 7.039], [-3.263, 5.651, 7.039], [-10.975, 0.514, 7.039], [-1.335, 6.936, 7.0], [-7.564, 5.394, 7.0], [-2.818, 3.339, 7.0], [-10.53, -1.798, 7.0], [-9.047, 1.798, 7.0], [-4.301, -0.257, 7.0], [-2.373, 1.028, 7.039], [-8.602, -0.514, 7.039], [-5.636, 6.679, 7.039], [-13.348, 1.541, 7.039], [-11.865, 5.138, 7.039], [-7.119, 3.082, 7.039]]}, "structure_after_dft": {"cell_A": [[-1.78, 9.248, 0.0], [-12.458, -3.083, 0.0], [0.0, 0.0, 25.664]], "symbols": ["As", "As", "As", "As", "As", "As", "As", "As", "As", "As", "As", "As", "As", "As", "As", "As", "As", "As", "As", "As", "As", "As", "Si", "Si", "Si", "Si", "Si", "Si", "Co", "Co", "Co", "Co", "Co", "Co", "Si", "Si", "Si", "Si", "Si", "Si", "Si", "Si", "Si", "Si", "Si", "Si", "Co", "Co", "Co", "Co", "Co", "Co", "Si", "Si", "Si", "Si", "Si", "Si", "Si", "Si", "Si", "Si", "Si", "Si", "Co", "Co", "Co", "Co", "Co", "Co", "Si", "Si", "Si", "Si", "Si", "Si", "Si", "Si", "Si", "Si", "Si", "Si", "Co", "Co", "Co", "Co", "Co", "Co", "Si", "Si", "Si", "Si", "Si", "Si", "Si", "Si", "Si", "Si", "Si", "Si", "Co", "Co", "Co", "Co", "Co", "Co", "Si", "Si", "Si", "Si", "Si", "Si"], "positions_A": [[-15.255, 5.565, 16.563], [-13.429, 6.357, 18.046], [-16.939, 9.016, 16.882], [-15.326, 10.184, 18.282], [-11.441, 5.472, 16.862], [-9.667, 6.578, 18.137], [-13.279, 8.408, 16.616], [-11.59, 9.424, 18.125], [-15.034, 12.074, 16.739], [-13.119, 12.616, 18.134], [-7.804, 5.564, 16.893], [-6.128, 6.824, 18.303], [-9.688, 8.619, 16.797], [-7.986, 9.806, 18.166], [-11.378, 11.512, 16.807], [-9.717, 12.736, 18.243], [-4.276, 5.78, 17.059], [-2.423, 6.195, 18.649], [-6.118, 8.871, 16.905], [-4.321, 10.01, 18.144], [-7.968, 11.82, 16.765], [-6.348, 12.905, 18.251], [-3.216, 5.558, 14.478], [-9.436, 4.123, 14.402], [-4.692, 1.983, 14.436], [0.045, 0.007, 14.468], [-10.958, 0.567, 14.463], [-7.964, 7.681, 14.414], [-9.082, 1.877, 14.609], [-2.798, 3.262, 14.637], [-10.557, -1.718, 14.558], [-7.57, 5.421, 14.648], [-4.299, -0.296, 14.637], [-1.319, 6.884, 14.629], [-11.922, 5.21, 14.472], [-5.686, 6.702, 14.403], [-0.907, 4.558, 14.456], [-8.679, -0.435, 14.438], [-7.163, 3.134, 14.444], [-2.396, 0.994, 14.429], [-3.114, -0.771, 12.66], [-9.344, -2.312, 12.66], [-6.377, 4.881, 12.66], [-1.631, 2.826, 12.66], [-12.606, 3.339, 12.66], [-7.86, 1.284, 12.66], [-10.678, 4.624, 12.677], [-4.449, 6.165, 12.677], [-12.161, 1.028, 12.677], [-7.416, -1.028, 12.677], [-5.932, 2.569, 12.677], [-1.186, 0.514, 12.677], [-11.716, -1.284, 12.66], [-5.487, 0.257, 12.66], [-2.521, 7.45, 12.66], [-10.233, 2.312, 12.66], [-8.75, 5.908, 12.66], [-4.004, 3.853, 12.66], [-4.746, 2.055, 10.778], [-10.975, 0.514, 10.778], [-8.009, 7.706, 10.778], [-3.263, 5.651, 10.778], [-14.238, 6.165, 10.778], [-9.492, 4.11, 10.778], [-10.53, -1.798, 10.773], [-4.301, -0.257, 10.773], [-1.335, 6.936, 10.773], [-9.047, 1.798, 10.773], [-7.564, 5.394, 10.773], [-2.818, 3.339, 10.773], [-0.89, 4.624, 10.778], [-7.119, 3.082, 10.778], [-2.373, 1.028, 10.778], [-11.865, 5.138, 10.778], [-8.602, -0.514, 10.778], [-5.636, 6.679, 10.778], [-6.377, 4.881, 8.859], [-12.606, 3.339, 8.859], [-7.86, 1.284, 8.859], [-3.114, -0.771, 8.859], [-1.631, 2.826, 8.859], [-9.344, -2.312, 8.859], [-12.161, 1.028, 8.918], [-5.932, 2.569, 8.918], [-1.186, 0.514, 8.918], [-10.678, 4.624, 8.918], [-7.416, -1.028, 8.918], [-4.449, 6.165, 8.918], [-2.521, 7.45, 8.859], [-8.75, 5.908, 8.859], [-4.004, 3.853, 8.859], [-11.716, -1.284, 8.859], [-10.233, 2.312, 8.859], [-5.487, 0.257, 8.859], [-6.229, -1.541, 7.043], [0.0, 0.0, 7.043], [-9.492, 4.11, 7.043], [-4.746, 2.055, 7.043], [-3.263, 5.651, 7.043], [-10.975, 0.514, 7.043], [-1.335, 6.936, 7.0], [-7.564, 5.394, 7.0], [-2.818, 3.339, 7.0], [-10.53, -1.798, 7.0], [-9.047, 1.798, 7.0], [-4.301, -0.257, 7.0], [-2.373, 1.028, 7.043], [-8.602, -0.514, 7.043], [-5.636, 6.679, 7.043], [-13.348, 1.541, 7.043], [-11.865, 5.138, 7.043], [-7.119, 3.082, 7.043]]}}, {"contact_thickness": "6 planes", "contact_strains": [0.0378, -0.0267], "area_A2": 120.69, "weight": 0.5, "values": {"electron_barrier_eV": 0.737, "hole_barrier_eV": 1.368, "work_function_of_slab_underside_eV": 5.059, "vacuum_level_change_on_adding_sheet_eV": -0.755, "rigid_work_of_separation_J_per_m2": 1.585, "spacing_between_outer_planes_A": 2.312}, "largest_force_eV_per_A": 0.025, "structure_from_learned_potential": {"cell_A": [[-1.78, 9.248, 0.0], [-12.458, -3.083, 0.0], [0.0, 0.0, 27.584]], "symbols": ["As", "As", "As", "As", "As", "As", "As", "As", "As", "As", "As", "As", "As", "As", "As", "As", "As", "As", "As", "As", "As", "As", "Si", "Si", "Si", "Si", "Si", "Si", "Co", "Co", "Co", "Co", "Co", "Co", "Si", "Si", "Si", "Si", "Si", "Si", "Si", "Si", "Si", "Si", "Si", "Si", "Co", "Co", "Co", "Co", "Co", "Co", "Si", "Si", "Si", "Si", "Si", "Si", "Si", "Si", "Si", "Si", "Si", "Si", "Co", "Co", "Co", "Co", "Co", "Co", "Si", "Si", "Si", "Si", "Si", "Si", "Si", "Si", "Si", "Si", "Si", "Si", "Co", "Co", "Co", "Co", "Co", "Co", "Si", "Si", "Si", "Si", "Si", "Si", "Si", "Si", "Si", "Si", "Si", "Si", "Co", "Co", "Co", "Co", "Co", "Co", "Si", "Si", "Si", "Si", "Si", "Si", "Co", "Co", "Co", "Co", "Co", "Co", "Si", "Si", "Si", "Si", "Si", "Si", "Si", "Si", "Si", "Si", "Si", "Si"], "positions_A": [[-23.674, 1.965, 18.757], [-21.929, 3.128, 20.056], [-25.323, 4.836, 18.701], [-23.706, 6.08, 20.147], [-20.054, 2.222, 18.784], [-18.251, 3.406, 20.033], [-21.924, 5.182, 18.729], [-20.272, 6.243, 20.177], [-23.517, 8.151, 18.782], [-21.861, 9.44, 20.207], [-16.759, 2.009, 18.5], [-14.94, 2.776, 19.98], [-18.423, 5.482, 18.764], [-16.816, 6.635, 20.17], [-19.994, 8.382, 19.012], [-18.117, 8.796, 20.584], [-12.944, 1.966, 18.759], [-11.124, 2.996, 20.05], [-14.794, 4.813, 18.522], [-13.132, 5.854, 20.044], [-16.529, 8.546, 18.67], [-14.578, 9.098, 20.011], [-3.228, 5.651, 16.373], [-9.44, 4.085, 16.312], [-4.721, 1.97, 16.381], [0.021, 0.05, 16.356], [-10.927, 0.541, 16.321], [-7.962, 7.639, 16.334], [-9.048, 1.825, 16.554], [-2.79, 3.255, 16.553], [-10.569, -1.714, 16.52], [-7.558, 5.355, 16.539], [-4.282, -0.337, 16.534], [-1.368, 7.015, 16.483], [-11.914, 5.21, 16.364], [-5.67, 6.644, 16.314], [-0.938, 4.668, 16.366], [-8.634, -0.466, 16.358], [-7.152, 3.097, 16.314], [-2.407, 0.962, 16.327], [-3.114, -0.771, 14.582], [-9.344, -2.312, 14.582], [-6.377, 4.881, 14.582], [-1.631, 2.826, 14.582], [-12.606, 3.339, 14.582], [-7.86, 1.284, 14.582], [-10.678, 4.624, 14.552], [-4.449, 6.165, 14.552], [-12.161, 1.028, 14.552], [-7.416, -1.028, 14.552], [-5.932, 2.569, 14.552], [-1.186, 0.514, 14.552], [-11.716, -1.284, 14.582], [-5.487, 0.257, 14.582], [-2.521, 7.45, 14.582], [-10.233, 2.312, 14.582], [-8.75, 5.908, 14.582], [-4.004, 3.853, 14.582], [-4.746, 2.055, 12.643], [-10.975, 0.514, 12.643], [-8.009, 7.706, 12.643], [-3.263, 5.651, 12.643], [-14.238, 6.165, 12.643], [-9.492, 4.11, 12.643], [-10.53, -1.798, 12.702], [-4.301, -0.257, 12.702], [-1.335, 6.936, 12.702], [-9.047, 1.798, 12.702], [-7.564, 5.394, 12.702], [-2.818, 3.339, 12.702], [-0.89, 4.624, 12.643], [-7.119, 3.082, 12.643], [-2.373, 1.028, 12.643], [-11.865, 5.138, 12.643], [-8.602, -0.514, 12.643], [-5.636, 6.679, 12.643], [-6.377, 4.881, 10.808], [-12.606, 3.339, 10.808], [-7.86, 1.284, 10.808], [-3.114, -0.771, 10.808], [-1.631, 2.826, 10.808], [-9.344, -2.312, 10.808], [-12.161, 1.028, 10.738], [-5.932, 2.569, 10.738], [-1.186, 0.514, 10.738], [-10.678, 4.624, 10.738], [-7.416, -1.028, 10.738], [-4.449, 6.165, 10.738], [-2.521, 7.45, 10.808], [-8.75, 5.908, 10.808], [-4.004, 3.853, 10.808], [-11.716, -1.284, 10.808], [-10.233, 2.312, 10.808], [-5.487, 0.257, 10.808], [-6.229, -1.541, 8.841], [0.0, 0.0, 8.841], [-9.492, 4.11, 8.841], [-4.746, 2.055, 8.841], [-3.263, 5.651, 8.841], [-10.975, 0.514, 8.841], [-1.335, 6.936, 8.933], [-7.564, 5.394, 8.933], [-2.818, 3.339, 8.933], [-10.53, -1.798, 8.933], [-9.047, 1.798, 8.933], [-4.301, -0.257, 8.933], [-2.373, 1.028, 8.841], [-8.602, -0.514, 8.841], [-5.636, 6.679, 8.841], [-13.348, 1.541, 8.841], [-11.865, 5.138, 8.841], [-7.119, 3.082, 8.841], [-1.186, 0.514, 7.0], [-7.415, -1.028, 7.0], [-4.449, 6.165, 7.0], [-12.161, 1.028, 7.0], [-10.678, 4.624, 7.0], [-5.932, 2.569, 7.0], [-4.004, 3.853, 7.051], [-10.233, 2.312, 7.051], [-5.487, 0.257, 7.051], [-2.521, 7.45, 7.051], [-11.716, -1.284, 7.051], [-8.75, 5.908, 7.051], [-7.86, 1.284, 7.051], [-1.631, 2.826, 7.051], [-9.344, -2.312, 7.051], [-6.377, 4.881, 7.051], [-3.114, -0.771, 7.051], [-12.606, 3.339, 7.051]]}, "structure_after_dft": {"cell_A": [[-1.78, 9.248, 0.0], [-12.458, -3.083, 0.0], [0.0, 0.0, 27.584]], "symbols": ["As", "As", "As", "As", "As", "As", "As", "As", "As", "As", "As", "As", "As", "As", "As", "As", "As", "As", "As", "As", "As", "As", "Si", "Si", "Si", "Si", "Si", "Si", "Co", "Co", "Co", "Co", "Co", "Co", "Si", "Si", "Si", "Si", "Si", "Si", "Si", "Si", "Si", "Si", "Si", "Si", "Co", "Co", "Co", "Co", "Co", "Co", "Si", "Si", "Si", "Si", "Si", "Si", "Si", "Si", "Si", "Si", "Si", "Si", "Co", "Co", "Co", "Co", "Co", "Co", "Si", "Si", "Si", "Si", "Si", "Si", "Si", "Si", "Si", "Si", "Si", "Si", "Co", "Co", "Co", "Co", "Co", "Co", "Si", "Si", "Si", "Si", "Si", "Si", "Si", "Si", "Si", "Si", "Si", "Si", "Co", "Co", "Co", "Co", "Co", "Co", "Si", "Si", "Si", "Si", "Si", "Si", "Co", "Co", "Co", "Co", "Co", "Co", "Si", "Si", "Si", "Si", "Si", "Si", "Si", "Si", "Si", "Si", "Si", "Si"], "positions_A": [[-23.615, 1.939, 18.693], [-21.917, 3.124, 20.074], [-25.312, 4.828, 18.714], [-23.642, 6.052, 20.145], [-20.05, 2.185, 18.814], [-18.249, 3.319, 20.048], [-21.901, 5.139, 18.673], [-20.276, 6.218, 20.16], [-23.516, 8.132, 18.8], [-21.843, 9.387, 20.212], [-16.733, 1.953, 18.45], [-14.911, 2.742, 19.939], [-18.414, 5.409, 18.787], [-16.798, 6.578, 20.183], [-19.988, 8.342, 18.972], [-18.138, 8.746, 20.566], [-12.917, 1.874, 18.75], [-11.149, 2.981, 20.035], [-14.759, 4.805, 18.527], [-13.058, 5.82, 20.026], [-16.516, 8.466, 18.642], [-14.6, 9.02, 20.028], [-3.217, 5.664, 16.36], [-9.45, 4.083, 16.309], [-4.697, 1.958, 16.37], [0.008, 0.058, 16.362], [-10.92, 0.525, 16.296], [-7.952, 7.632, 16.324], [-9.054, 1.824, 16.556], [-2.804, 3.288, 16.538], [-10.566, -1.716, 16.517], [-7.564, 5.354, 16.546], [-4.283, -0.339, 16.542], [-1.363, 7.018, 16.467], [-11.945, 5.216, 16.328], [-5.656, 6.643, 16.325], [-0.949, 4.692, 16.358], [-8.645, -0.464, 16.336], [-7.167, 3.106, 16.298], [-2.381, 0.957, 16.358], [-3.114, -0.771, 14.568], [-9.344, -2.312, 14.568], [-6.377, 4.881, 14.568], [-1.631, 2.826, 14.568], [-12.606, 3.339, 14.568], [-7.86, 1.284, 14.568], [-10.678, 4.624, 14.565], [-4.449, 6.165, 14.565], [-12.161, 1.028, 14.565], [-7.416, -1.028, 14.565], [-5.932, 2.569, 14.565], [-1.186, 0.514, 14.565], [-11.716, -1.284, 14.568], [-5.487, 0.257, 14.568], [-2.521, 7.45, 14.568], [-10.233, 2.312, 14.568], [-8.75, 5.908, 14.568], [-4.004, 3.853, 14.568], [-4.746, 2.055, 12.657], [-10.975, 0.514, 12.657], [-8.009, 7.706, 12.657], [-3.263, 5.651, 12.657], [-14.238, 6.165, 12.657], [-9.492, 4.11, 12.657], [-10.53, -1.798, 12.694], [-4.301, -0.257, 12.694], [-1.335, 6.936, 12.694], [-9.047, 1.798, 12.694], [-7.564, 5.394, 12.694], [-2.818, 3.339, 12.694], [-0.89, 4.624, 12.657], [-7.119, 3.082, 12.657], [-2.373, 1.028, 12.657], [-11.865, 5.138, 12.657], [-8.602, -0.514, 12.657], [-5.636, 6.679, 12.657], [-6.377, 4.881, 10.804], [-12.606, 3.339, 10.804], [-7.86, 1.284, 10.804], [-3.114, -0.771, 10.804], [-1.631, 2.826, 10.804], [-9.344, -2.312, 10.804], [-12.161, 1.028, 10.764], [-5.932, 2.569, 10.764], [-1.186, 0.514, 10.764], [-10.678, 4.624, 10.764], [-7.416, -1.028, 10.764], [-4.449, 6.165, 10.764], [-2.521, 7.45, 10.804], [-8.75, 5.908, 10.804], [-4.004, 3.853, 10.804], [-11.716, -1.284, 10.804], [-10.233, 2.312, 10.804], [-5.487, 0.257, 10.804], [-6.229, -1.541, 8.862], [0.0, 0.0, 8.862], [-9.492, 4.11, 8.862], [-4.746, 2.055, 8.862], [-3.263, 5.651, 8.862], [-10.975, 0.514, 8.862], [-1.335, 6.936, 8.93], [-7.564, 5.394, 8.93], [-2.818, 3.339, 8.93], [-10.53, -1.798, 8.93], [-9.047, 1.798, 8.93], [-4.301, -0.257, 8.93], [-2.373, 1.028, 8.862], [-8.602, -0.514, 8.862], [-5.636, 6.679, 8.862], [-13.348, 1.541, 8.862], [-11.865, 5.138, 8.862], [-7.119, 3.082, 8.862], [-1.186, 0.514, 7.002], [-7.415, -1.028, 7.002], [-4.449, 6.165, 7.002], [-12.161, 1.028, 7.002], [-10.678, 4.624, 7.002], [-5.932, 2.569, 7.002], [-4.004, 3.853, 7.059], [-10.233, 2.312, 7.059], [-5.487, 0.257, 7.059], [-2.521, 7.45, 7.059], [-11.716, -1.284, 7.059], [-8.75, 5.908, 7.059], [-7.86, 1.284, 7.059], [-1.631, 2.826, 7.059], [-9.344, -2.312, 7.059], [-6.377, 4.881, 7.059], [-3.114, -0.771, 7.059], [-12.606, 3.339, 7.059]]}}], "notes_on_the_results": {"notes": ["in the second cell, the atoms of the sheet's lowest plane lie from 2.05 to 2.57 Å over the contact's top plane, and the barriers are means over places that differ by up to 0.64 eV", "a bond in the sheet has changed by over 10%, so the barriers only say where the free sheet's edges would lie"]}, "run_times": ["starting structure from the learned potential PET-MAD, 2 runs (112 to 130 atoms): 96 to 141 s each on 16 vCPUs (AMD EPYC).", "r²SCAN+rVV10 relaxation in our DFT code, 2 runs (112 to 130 atoms): 313 to 417 s each on 60 vCPUs (Intel Xeon).", "r²SCAN+rVV10 single point in our DFT code, 2 runs (112 to 130 atoms): 157 s each on 60 vCPUs (AMD EPYC, Intel Xeon).", "r²SCAN+rVV10 single points on the whole and its two parts in our DFT code, 2 runs (112 to 130 atoms): 145 to 264 s each on 60 vCPUs (AMD EPYC, Intel Xeon)."]}